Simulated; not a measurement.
{"formula": "ZrP2O7", "space_group": "Pnnm", "property": "infrared spectrum", "method": {"name": "r²SCAN, from the harmonic vibrations at Γ and the Born charges", "program": "dft", "known_error": "In our tests of r²SCAN on 200 measured infrared and Raman lines of 41 crystals, half of the frequencies were within 1.6% and nine in ten within 7%, soft ones worst, but no intensity was compared with a measurement."}, "notes": ["By symmetry, the optical modes are 7Ag + 7B1g + 5B2g + 5B3g, seen in Raman spectra alone; 6B1u + 10B2u + 10B3u, seen in infrared spectra alone; and 7Au, seen in neither.", "Only a few kinds of bond are examined in naming a mode's motion, so it may also stretch others.", "The lines are at their harmonic, transverse frequencies, and a negative one is imaginary. Stability away from Γ wasn't calculated. Intensities are areas, averaged over directions and for a mole of the formula as it's written. A relative one has the largest as 100, and is null where symmetry forbids the line. Brackets give the direction of the field that is absorbed. Only the main shares of the kinetic energy are given.", "The remaining notes are on the crystal's structure and ground state.", "A real form can lie above another if it is made at high pressure or temperature. DFT can also misrank two forms, as r²SCAN puts rutile above anatase, and hcp Co above bcc.", "The gap in r²SCAN is typically 20 to 30% too narrow, by our tests."], "caution": "Some of these results are doubtful; see the notes after them.", "values": {"infrared_active_lines": 26, "strongest_line_cm-1": null, "as_calculated_for_the_unstable_structure": {"strongest_line_cm-1": 1087, "its_intensity_km_per_mol": 3560, "total_intensity_km_per_mol": 13500, "highest_polar_longitudinal_frequency_cm-1": 1278, "lines": [{"frequency_cm-1": -35, "symmetry": "B3g", "relative_intensity": null, "raman_active": true, "kinetic_energy": "O 97%", "motion": "turns P₂O₇ groups"}, {"frequency_cm-1": 22, "symmetry": "B2u (∥ b)", "relative_intensity": 0, "raman_active": false, "kinetic_energy": "O 87%", "motion": "bends P₂O₇ groups"}, {"frequency_cm-1": 26, "symmetry": "Au", "relative_intensity": null, "raman_active": false, "kinetic_energy": "O 85%", "motion": "bends P₂O₇ groups"}, {"frequency_cm-1": 30, "symmetry": "B2g", "relative_intensity": null, "raman_active": true, "kinetic_energy": "O 93%", "motion": "turns P₂O₇ groups"}, {"frequency_cm-1": 41, "symmetry": "B3u (∥ a)", "relative_intensity": 0, "raman_active": false, "kinetic_energy": "O 91%", "motion": "bends P₂O₇ groups"}, {"frequency_cm-1": 72, "symmetry": "B1u (∥ c)", "relative_intensity": 0, "raman_active": false, "kinetic_energy": "O 100%", "motion": "bends P₂O₇ groups"}, {"frequency_cm-1": 79, "symmetry": "Au", "relative_intensity": null, "raman_active": false, "kinetic_energy": "O 63%, Zr 22%, P 15%"}, {"frequency_cm-1": 111, "symmetry": "B3g", "relative_intensity": null, "raman_active": true, "kinetic_energy": "O 89%", "motion": "turns P₂O₇ groups"}, {"frequency_cm-1": 117, "symmetry": "B2u (∥ b)", "relative_intensity": 0, "raman_active": false, "kinetic_energy": "O 51%, P 26%, Zr 23%", "motion": "shifts P₂O₇ groups"}, {"frequency_cm-1": 145, "symmetry": "B1u (∥ c)", "relative_intensity": 0, "raman_active": false, "kinetic_energy": "O 99%", "motion": "bends P₂O₇ groups"}, {"frequency_cm-1": 161, "symmetry": "B3u (∥ a)", "relative_intensity": 1, "raman_active": false, "kinetic_energy": "O 41%, Zr 32%, P 27%"}, {"frequency_cm-1": 191, "symmetry": "B1g", "relative_intensity": null, "raman_active": true, "kinetic_energy": "O 93%", "motion": "turns P₂O₇ groups"}, {"frequency_cm-1": 198, "symmetry": "Au", "relative_intensity": null, "raman_active": false, "kinetic_energy": "O 85%", "motion": "bends P₂O₇ groups"}, {"frequency_cm-1": 230, "symmetry": "B2g", "relative_intensity": null, "raman_active": true, "kinetic_energy": "O 91%", "motion": "turns P₂O₇ groups"}, {"frequency_cm-1": 243, "symmetry": "Au", "relative_intensity": null, "raman_active": false, "kinetic_energy": "Zr 50%, O 47%"}, {"frequency_cm-1": 244, "symmetry": "B3u (∥ a)", "relative_intensity": 0, "raman_active": false, "kinetic_energy": "Zr 61%, O 37%"}, {"frequency_cm-1": 250, "symmetry": "Ag", "relative_intensity": null, "raman_active": true, "kinetic_energy": "O 87%", "motion": "turns P₂O₇ groups"}, {"frequency_cm-1": 256, "symmetry": "B1u (∥ c)", "relative_intensity": 24, "raman_active": false, "kinetic_energy": "Zr 58%, O 40%"}, {"frequency_cm-1": 267, "symmetry": "B2u (∥ b)", "relative_intensity": 18, "raman_active": false, "kinetic_energy": "Zr 65%, O 35%"}, {"frequency_cm-1": 274, "symmetry": "B2u (∥ b)", "relative_intensity": 6, "raman_active": false, "kinetic_energy": "Zr 50%, O 47%"}, {"frequency_cm-1": 293, "symmetry": "B3u (∥ a)", "relative_intensity": 24, "raman_active": false, "kinetic_energy": "Zr 50%, O 46%"}, {"frequency_cm-1": 298, "symmetry": "Ag", "relative_intensity": null, "raman_active": true, "kinetic_energy": "O 92%", "motion": "bends P₂O₇ groups"}, {"frequency_cm-1": 307, "symmetry": "B2g", "relative_intensity": null, "raman_active": true, "kinetic_energy": "O 97%", "motion": "bends P₂O₇ groups"}, {"frequency_cm-1": 355, "symmetry": "B1g", "relative_intensity": null, "raman_active": true, "kinetic_energy": "O 87%", "motion": "bends P₂O₇ groups"}, {"frequency_cm-1": 362, "symmetry": "B3g", "relative_intensity": null, "raman_active": true, "kinetic_energy": "O 94%", "motion": "bends P₂O₇ groups"}, {"frequency_cm-1": 375, "symmetry": "B3u (∥ a)", "relative_intensity": 1, "raman_active": false, "kinetic_energy": "O 99%", "motion": "bends P₂O₇ groups"}, {"frequency_cm-1": 377, "symmetry": "Au", "relative_intensity": null, "raman_active": false, "kinetic_energy": "O 100%", "motion": "bends P₂O₇ groups"}, {"frequency_cm-1": 380, "symmetry": "Ag", "relative_intensity": null, "raman_active": true, "kinetic_energy": "O 92%", "motion": "bends P₂O₇ groups"}, {"frequency_cm-1": 383, "symmetry": "B1u (∥ c)", "relative_intensity": 0, "raman_active": false, "kinetic_energy": "O 100%", "motion": "bends P₂O₇ groups"}, {"frequency_cm-1": 385, "symmetry": "B1g", "relative_intensity": null, "raman_active": true, "kinetic_energy": "O 87%", "motion": "bends P₂O₇ groups"}, {"frequency_cm-1": 388, "symmetry": "B2u (∥ b)", "relative_intensity": 0, "raman_active": false, "kinetic_energy": "O 94%", "motion": "bends P₂O₇ groups"}, {"frequency_cm-1": 509, "symmetry": "B3u (∥ a)", "relative_intensity": 9, "raman_active": false, "kinetic_energy": "P 49%, O 44%", "motion": "bends P₂O₇ groups"}, {"frequency_cm-1": 517, "symmetry": "B2u (∥ b)", "relative_intensity": 6, "raman_active": false, "kinetic_energy": "O 48%, P 45%", "motion": "bends P₂O₇ groups"}, {"frequency_cm-1": 548, "symmetry": "Ag", "relative_intensity": null, "raman_active": true, "kinetic_energy": "O 56%, P 44%", "motion": "bends P₂O₇ groups"}, {"frequency_cm-1": 558, "symmetry": "B1g", "relative_intensity": null, "raman_active": true, "kinetic_energy": "O 55%, P 45%", "motion": "bends P₂O₇ groups"}, {"frequency_cm-1": 561, "symmetry": "B2g", "relative_intensity": null, "raman_active": true, "kinetic_energy": "O 57%, P 43%", "motion": "bends P₂O₇ groups"}, {"frequency_cm-1": 563, "symmetry": "B3g", "relative_intensity": null, "raman_active": true, "kinetic_energy": "O 58%, P 42%", "motion": "bends P₂O₇ groups"}, {"frequency_cm-1": 564, "symmetry": "B2u (∥ b)", "relative_intensity": 0, "raman_active": false, "kinetic_energy": "O 56%, P 36%", "motion": "bends P₂O₇ groups"}, {"frequency_cm-1": 585, "symmetry": "B1u (∥ c)", "relative_intensity": 0, "raman_active": false, "kinetic_energy": "O 60%, P 34%", "motion": "bends P₂O₇ groups"}, {"frequency_cm-1": 592, "symmetry": "B3u (∥ a)", "relative_intensity": 2, "raman_active": false, "kinetic_energy": "O 61%, P 31%", "motion": "bends P₂O₇ groups"}, {"frequency_cm-1": 594, "symmetry": "Au", "relative_intensity": null, "raman_active": false, "kinetic_energy": "O 62%, P 31%", "motion": "bends P₂O₇ groups"}, {"frequency_cm-1": 715, "symmetry": "Ag", "relative_intensity": null, "raman_active": true, "kinetic_energy": "P 78%, O 22%", "motion": "stretches P–O symmetrically"}, {"frequency_cm-1": 726, "symmetry": "B1g", "relative_intensity": null, "raman_active": true, "kinetic_energy": "P 73%, O 27%", "motion": "stretches P–O symmetrically"}, {"frequency_cm-1": 992, "symmetry": "B3u (∥ a)", "relative_intensity": 42, "raman_active": false, "kinetic_energy": "O 86%", "motion": "stretches P–O"}, {"frequency_cm-1": 993, "symmetry": "B2u (∥ b)", "relative_intensity": 17, "raman_active": false, "kinetic_energy": "O 86%", "motion": "stretches P–O"}, {"frequency_cm-1": 1087, "symmetry": "B1u (∥ c)", "relative_intensity": 100, "raman_active": false, "kinetic_energy": "O 59%, P 40%", "motion": "stretches P–O antisymmetrically"}, {"frequency_cm-1": 1088, "symmetry": "B2g", "relative_intensity": null, "raman_active": true, "kinetic_energy": "O 62%, P 38%", "motion": "stretches P–O antisymmetrically"}, {"frequency_cm-1": 1089, "symmetry": "Ag", "relative_intensity": null, "raman_active": true, "kinetic_energy": "O 62%, P 38%", "motion": "stretches P–O antisymmetrically"}, {"frequency_cm-1": 1089, "symmetry": "Au", "relative_intensity": null, "raman_active": false, "kinetic_energy": "O 59%, P 41%", "motion": "stretches P–O antisymmetrically"}, {"frequency_cm-1": 1090, "symmetry": "B3g", "relative_intensity": null, "raman_active": true, "kinetic_energy": "O 62%, P 38%", "motion": "stretches P–O antisymmetrically"}, {"frequency_cm-1": 1093, "symmetry": "B2u (∥ b)", "relative_intensity": 77, "raman_active": false, "kinetic_energy": "O 60%, P 40%", "motion": "stretches P–O antisymmetrically"}, {"frequency_cm-1": 1098, "symmetry": "B3u (∥ a)", "relative_intensity": 44, "raman_active": false, "kinetic_energy": "O 59%, P 41%", "motion": "stretches P–O antisymmetrically"}, {"frequency_cm-1": 1143, "symmetry": "B1g", "relative_intensity": null, "raman_active": true, "kinetic_energy": "O 86%", "motion": "stretches P–O symmetrically"}, {"frequency_cm-1": 1173, "symmetry": "Ag", "relative_intensity": null, "raman_active": true, "kinetic_energy": "O 88%", "motion": "stretches P–O symmetrically"}, {"frequency_cm-1": 1181, "symmetry": "B2u (∥ b)", "relative_intensity": 3, "raman_active": false, "kinetic_energy": "O 95%", "motion": "stretches P–O antisymmetrically"}, {"frequency_cm-1": 1184, "symmetry": "B3u (∥ a)", "relative_intensity": 5, "raman_active": false, "kinetic_energy": "O 95%", "motion": "stretches P–O antisymmetrically"}, {"frequency_cm-1": 1285, "symmetry": "B1g", "relative_intensity": null, "raman_active": true, "kinetic_energy": "O 66%, P 34%", "motion": "stretches P–O antisymmetrically"}]}}, "structure": {"cell": {"a": 6.797, "b": 8.482, "c": 5.442}, "sites": [["Zr", "2a", 0, 0, 0], ["P", "4g", 0.1889, 0.3932, 0], ["O", "2c", 0, 0.5, 0], ["O", "4g", 0.1189, 0.2242, 0], ["O", "8h", 0.198, 0.933, 0.2691]], "relaxed_in": "r²SCAN", "starting_structure": "a measured one from the Crystallography Open Database"}, "ground_state": {"method": "r²SCAN", "program": "dft", "energy_above_hull_meV_per_atom": 19, "magnetic_order": "none"}, "notes_on_the_results": {"notes": ["No line or strength counts as a value, since the structure is unstable.", "The Born charges, as means over directions and each element's atoms, are 5.81 for Zr, 4.52 for P and −2.12 for O. A line's dipole needn't follow from the mean Born charges, since their principal values run from −4.36 to −0.98 for O.", "An imaginary frequency means that in r²SCAN the crystal would distort along that vibration. Moving the atoms along the vibration at 35i cm⁻¹ would lower the space group to P2_1/c.", "The remaining notes are on the crystal's structure and ground state.", "Its volume ends 6% larger than in the measured structure from which it began, which is beyond the usual error.", "The crystal lies 19 meV per atom above another structure of this formula, one built by analogy with a form of HfP₂O₇, in space group P2_1/c."]}, "run_times": {"this_property": ["r²SCAN DFPT Γ-point phonons, permittivity and Born charges with their ground state (20 atoms, 36 k-points, further k-points of its own for the field's response): 35 s on 16 vCPUs (AMD EPYC)."]}}